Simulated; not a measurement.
{"title": "Infrared bands before and after a step. BH₃(g) → BH₂* + H*, at an adatom and the nearest rest atom (bare Si and bare Si) on Si(111)-2×2 with adatoms", "sort": "dissociative adsorption", "process": "epitaxy on Si from the vapour, or its doping, pretreatment or contamination", "equation": "BH₃(g) → BH₂* + H*", "surface": "Si(111)-2×2 with adatoms: one adatom over a second-layer atom (the T4 site) and one rest atom in each 2×2 unit, as a model of the clean face's larger reconstruction. It is clean. The site is an adatom and the nearest rest atom (Si and Si), which are bare. In the equation, * marks a group on the surface.", "molecules": ["borane"], "series": [{"series": "dissociative adsorption, as the face changes (reaction: BH₃(g) → BH₂* + H*; crystal: Si; cover of the other sites: none)", "what_changes": "the face", "here": "(111)-2×2 with adatoms, at an adatom and the nearest rest atom (bare Si and bare Si)"}, {"series": "dissociative adsorption, as the reaction changes (crystal: Si; face: (111)-2×2 with adatoms; cover of the other sites: none; at an adatom and the nearest rest atom (bare Si and bare Si))", "what_changes": "the reaction", "here": "BH₃(g) → BH₂* + H*"}, {"series": "dissociative adsorption, as the crystal changes (reaction: BH₃(g) → BH₂* + H*; face: (111)-2×2 with adatoms; cover of the other sites: none; site: an adatom and the nearest rest atom)", "what_changes": "the crystal", "here": "Si, at an adatom and the nearest rest atom (bare Si and bare Si)"}], "method": {"structures": "The slab has 8 atomic layers, and was built at the bulk's r²SCAN+rVV10 lattice constants. Its lowest two layers are held, as is the underside's ending of H. The top's reconstruction and cover were chosen, and weren't tested against others. A learned potential (or in a few steps a rule) proposed the step's product, and r²SCAN+rVV10 in our DFT code relaxed it and the surface before the step. Lower forms may exist. The periodic cell is 13.31 by 13.31 Å at 60°, with about 10 Å of vacuum along z. For this record each method relaxed all but the 36 held atoms again, in that same cell, by our quasi-Newton optimiser on VASP's forces, to 0.015 eV/Å unless a doubt says otherwise.", "dft": "Plane-wave PAW DFT in VASP 6.6.1, with a cutoff of 520 eV, a 2×2 mesh of k-points shifted from Γ by 0.5 and 0.5 of a step, Gaussian smearing of 0.02 eV, a dipole correction, and no spin unless a note says so. A value is r²SCAN+rVV10's unless it names another method.", "vibrations": "Each method's force constants are from central differences of its forces, at ±0.03 Å, or ±0.015 Å for an H on C, N, O, F or another H. Only the atoms whose positions are listed move: the added and the reacting groups, some other groups whose bond to H the step stretches, shortens or turns, and some of the atoms that hold them. The others are held in place, and atoms that a translation of the slab relates share their constants.", "bands": "A band gathers nearby modes with one assignment, and gives their summed intensity and their mean wavenumber, weighted by the intensities of r²SCAN+rVV10's modes. Another method's modes, and those with every moving H replaced by D, are matched by overlap, and left out where that is poor. Modes under 300 cm⁻¹ aren't given, nor the slab's own, nor most that are dark because like groups move out of phase. A band's coupling is the kinetic energy that the held neighbours would have as free masses, as a share of its own. It's stated from 4%, where the band is less sure, and the band is left out from 8%, or from 30% for a ligand's own motion. Some that are given still lie among the slab's own phonons, and would mix with them.", "assignments": "Our code makes the assignments, by each bond's share of the potential energy and the bends' kinetic energies. Shares are rough for bends, and for bonds in a ring or a bridge, so a name with a share under half is unsure too. “On” lists a group's bonded neighbours, and a dash says nothing of a bond's order. Symmetric and antisymmetric compare a bridge's bonds to like atoms, and otherwise the like bonds of the atom that is named first. A force constant is the Cartesian one between the bond's two atoms, along the bond, and not a valence one.", "intensities": "An intensity is the usual double-harmonic one, per mole of cells, for only the named directions of the field. The normal one is from the slope of the whole cell's dipole, so it includes the slab's screening, and is that for a field in the vacuum. That slope is found from the forces in fields of ±0.1 V/Å. No in-plane one is given for a structure with spin, a gap under 0.5 eV or Born charges that failed our checks, where a band that looks weak may be strong for a field along the surface.", "anharmonicity": "“With anharmonicity” is an estimate for stretches of H, which takes each bond as a Morse oscillator whose exponent is from DFT's forces at ±0.06 Å, with one exponent for all of a carbon's H. It's rough for hydrogen-bonded groups."}, "known_errors": ["Against 31 measured bands of groups on semiconductors, r²SCAN+rVV10's wavenumbers (with anharmonicity for stretches of H, and otherwise harmonic) are a median 0.6% off, or 12 cm⁻¹, with 12 too high. 30 are within 6%, and the worst is 7% off. Of 23 differences of 20 cm⁻¹ or more between like bands, 23 have the right sign, and their median error is 30%. That passed our marks, which were a median of 2.5%, nine in ten within 6%, four signs in five, and differences to 50%.", "Intensities weren't checked on surfaces. In 21 measured bands of 8 small gases, r²SCAN+rVV10's are a median 18% off, and lie between 0.7 and 1.6 times the measured ones, which are themselves unsure by 10 to 20%.", "On 10 structures, letting one more shell of atoms move moved the bands above 1200 cm⁻¹ by a median of under 0.1% (at most 0.9%), and moved or split the lower ones by a median 0.7% (at most 7.4%). The former's intensities of over 10 km/mol changed by a median of under 1% (at most 87%).", "On 10 structures, a cutoff of 800 eV with finer grids (or on a metal a finer k-mesh and semicore shells) moved the bands above 1200 cm⁻¹ by a median 0.4% (at most 0.9%), and moved or split the lower ones by a median 0.2% (at most 2.1%). The former's intensities of over 10 km/mol changed by a median 3% (at most 25%).", "Wavenumbers are unscaled, and are for this one structure at rest, with its periodic images moving in phase. Overtones, Fermi resonances, line widths, temperature, other conformers and sites, and coupling to groups that are held are all left out."], "after_the_step": {"moving_atoms": "BSi₂H₃", "modes_given": "9 of 18", "bands": [{"assignment": "antisymmetric B–H stretch of BH₂ on Si", "at": "B112", "modes": 1, "harmonic_per_cm": {"r²SCAN+rVV10": 2645, "rev-vdW-DF2": 2582}, "with_anharmonicity_per_cm": 2544, "harmonic_with_D_per_cm": 1977, "normal_intensity_km_per_mol": {"r²SCAN+rVV10": 0.0, "rev-vdW-DF2": 0.0}, "bond_Å": {"r²SCAN+rVV10": 1.195, "rev-vdW-DF2": 1.202}, "force_constant_eV_per_Å2": 22.0}, {"assignment": "symmetric B–H stretch of BH₂ on Si", "at": "B112", "modes": 1, "harmonic_per_cm": {"r²SCAN+rVV10": 2557, "rev-vdW-DF2": 2498}, "with_anharmonicity_per_cm": 2457, "harmonic_with_D_per_cm": 1851, "normal_intensity_km_per_mol": {"r²SCAN+rVV10": 22, "rev-vdW-DF2": 20}, "bond_Å": {"r²SCAN+rVV10": 1.195, "rev-vdW-DF2": 1.202}, "force_constant_eV_per_Å2": 22.0}, {"assignment": "Si–H stretch of SiH on four Si", "at": "Si110", "modes": 1, "harmonic_per_cm": {"r²SCAN+rVV10": 2120, "rev-vdW-DF2": 2042}, "with_anharmonicity_per_cm": 2036, "harmonic_with_D_per_cm": 1527, "normal_intensity_km_per_mol": {"r²SCAN+rVV10": 59, "rev-vdW-DF2": 58}, "bond_Å": {"r²SCAN+rVV10": 1.497, "rev-vdW-DF2": 1.51}, "force_constant_eV_per_Å2": 15.9}, {"assignment": "scissor of BH₂ on Si", "at": "B112", "modes": 1, "harmonic_per_cm": {"r²SCAN+rVV10": 1126, "rev-vdW-DF2": 1096}, "harmonic_with_D_per_cm": 860, "normal_intensity_km_per_mol": {"r²SCAN+rVV10": 5.3, "rev-vdW-DF2": 4.9}}, {"assignment": "wag of BH₂ on Si", "at": "B112", "modes": 1, "harmonic_per_cm": {"r²SCAN+rVV10": 879, "rev-vdW-DF2": 845}, "harmonic_with_D_per_cm": 698, "normal_intensity_km_per_mol": {"r²SCAN+rVV10": 3.0, "rev-vdW-DF2": 2.6}}, {"assignment": "Si–B stretch of BH₂ on Si", "at": "B112", "modes": 1, "harmonic_per_cm": {"r²SCAN+rVV10": 655, "rev-vdW-DF2": 641}, "harmonic_with_D_per_cm": 612, "normal_intensity_km_per_mol": {"r²SCAN+rVV10": 1.4, "rev-vdW-DF2": 1.4}, "bond_Å": {"r²SCAN+rVV10": 1.977, "rev-vdW-DF2": 1.981}, "force_constant_eV_per_Å2": 12.0}, {"assignment": "rock of BH₂ on Si", "at": "B112", "modes": 1, "harmonic_per_cm": {"r²SCAN+rVV10": 619, "rev-vdW-DF2": 604}, "harmonic_with_D_per_cm": 498, "normal_intensity_km_per_mol": {"r²SCAN+rVV10": 0.0, "rev-vdW-DF2": 0.0}}, {"assignment": "bend of SiH on four Si", "at": "Si110", "modes": 2, "harmonic_per_cm": {"r²SCAN+rVV10": 573, "rev-vdW-DF2": 542}, "range_per_cm": [570, 576], "harmonic_with_D_per_cm": 421, "normal_intensity_km_per_mol": {"r²SCAN+rVV10": 0.0, "rev-vdW-DF2": 0.0}}], "agreement": "rev-vdW-DF2's wavenumbers lie a mean 3.1% below r²SCAN+rVV10's, and it agrees on the order of 4 of 4 pairs of bands 20 to 200 cm⁻¹ apart.", "positions_Å": "Si3 5.58 1.92 16.53; Si110 9.98 1.92 17.80; B112 4.99 1.91 18.42; H113 9.97 1.92 19.30; H114 4.75 2.94 18.98; H115 4.76 0.88 18.97"}, "difference_spectrum": {"about": "r²SCAN+rVV10's harmonic spectrum of the moving groups alone, after the step less before, for a field along the normal, with Gaussian lines 20 cm⁻¹ wide at half height. These are its largest peaks above 950 cm⁻¹ that come from the bands given, each as the km/mol of one line of the same height. A band that only shifts makes a loss beside a gain, though one of the two can be too low or too weak to be listed. Gases aren't included. Nor are any groups that were held, whose intensities can change by as much or more, as an adsorbate screens or turns them.", "peaks": [{"per_cm": 2557, "gain": 22, "mostly": "symmetric B–H stretch of BH₂ on Si"}, {"per_cm": 2120, "gain": 59, "mostly": "Si–H stretch of SiH on four Si"}, {"per_cm": 1126, "gain": 5.3, "mostly": "scissor of BH₂ on Si"}]}, "notes": ["PBEsol gives no values after the step. It relaxed to another structure than r²SCAN+rVV10's, in which Si15–B112 formed.", "No bands were calculated before the step, where the reacting site has only bare atoms."], "run_times": ["r²SCAN+rVV10 relaxation in VASP, after a rough warm-up in PBEsol (115 atoms): 1,373 s on 32 vCPUs (AMD EPYC).", "r²SCAN+rVV10 force constants and dipole derivatives by finite differences in VASP, after a rough warm-up in PBEsol, 2 runs (115 atoms): 5,732 to 7,347 s each on 32 vCPUs (AMD EPYC).", "r²SCAN+rVV10 forces in two fields along the normal in VASP, after a rough warm-up in PBEsol (115 atoms): 1,273 s on 32 vCPUs (AMD EPYC).", "rev-vdW-DF2 relaxation in VASP, after a rough warm-up in PBEsol (115 atoms): 2,010 s on 16 vCPUs (AMD EPYC).", "rev-vdW-DF2 force constants and dipole derivatives by finite differences in VASP, after a rough warm-up in PBEsol (115 atoms): 12,710 s on 16 vCPUs (AMD EPYC).", "rev-vdW-DF2 forces in two fields along the normal in VASP, after a rough warm-up in PBEsol (115 atoms): 1,094 s on 16 vCPUs (AMD EPYC).", "PBEsol relaxation in VASP, after a rough warm-up in PBEsol (115 atoms): 2,493 s on 16 vCPUs (AMD EPYC).", "PBEsol force constants and dipole derivatives by finite differences in VASP, after a rough warm-up in PBEsol (115 atoms): 6,013 s on 16 vCPUs (AMD EPYC).", "PBEsol Born charges by perturbation theory in VASP, after a rough warm-up in PBEsol (115 atoms): 3,451 s on 16 vCPUs (AMD EPYC).", "PBEsol forces in two fields along the normal in VASP, after a rough warm-up in PBEsol (115 atoms): 753 s on 16 vCPUs (AMD EPYC)."]}